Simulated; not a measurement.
{"formula": "CdSiAs2", "space_group": "I-42d", "property": "the gap and the moments in a hybrid functional", "method": {"name": "a hybrid functional, starting from the crystal as relaxed in r²SCAN", "program": "dft", "settings": {"hybrid": "PBE0"}, "run_in": "PBE0", "as_run": ["The DFT code calculated the crystal as relaxed in r²SCAN, with no atom moved, in PBE0, which has 25% exact exchange at every range, with the rest of exchange and correlation from PBE."], "in_general": "Bands and any moments are made self-consistent in the hybrid from the ground state's magnetic order, with atoms held and without spin–orbit coupling. The less a crystal screens, the more exact exchange it needs. In our tests against 125 nonmagnetic solids' measured gaps, HSE06 was mostly nearer where PBE0 gave under 5 eV, which averaged 0.5 too wide. PBE0 was nearer above. Beyond 6.5 eV both fell short. The DFT code gives the levels and the moments, and our own scripts find the band edges among them."}, "notes": ["The DFT code calculated the crystal as relaxed in r²SCAN, with no atom moved, in PBE0, which has 25% exact exchange at every range, with the rest of exchange and correlation from PBE."], "values": {"band_gap_by_PBE0_in_eV": 2.02}, "structure": {"cell": {"a": 5.918, "c": 10.937}, "sites": [["Cd", "4a", 0, 0, 0], ["Si", "4b", 0, 0, 0.5], ["As", "8d", 0.2905, 0.25, 0.125]], "relaxed_in": "r²SCAN", "starting_structure": "a calculated one from the Materials Project"}, "notes_on_the_results": {"notes": ["Band gap (PBE0): 2.02 eV, direct, at Γ. r²SCAN's own gap is 1.09 eV, and direct."]}, "run_times": {"this_calculation": ["PBE0 single point with band energies (8 atoms, 75 k-points, bands at 4 k-points): 34 s on 16 vCPUs (AMD EPYC)."]}}